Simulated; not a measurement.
{"formula": "MoNiPd4", "space_group": "P2/m", "property": "plasma frequency and Fermi velocity", "method": {"name": "r²SCAN", "program": "The DFT code and BoltzTraP2 26.3.1", "known_error": "In our tests on 28 metals, its plasma frequencies missed the measured ones by 13% in the median and were mostly too high, most of all in the magnets Fe and FeSn, at 1.7 and 2.6 times the measured."}, "notes": ["BoltzTraP2 interpolated the bands from 1703 irreducible k-points. The sums over the Fermi surface are at 300 K, without spin–orbit coupling. The plasma frequency is Drude's, unscreened. All electrons are taken to have one mean free path λ, which isn't calculated. Correlations that make electrons heavier are left out."], "values": {"plasma_frequency_eV": 4.59, "rms_fermi_velocity_1e5_m_per_s": 3.75, "resistivity_times_mean_free_path_1e-16_ohm_m2": 9.77, "lowest_plasma_frequency_eV": 2.87, "highest_plasma_frequency_eV": 5.77, "resistivity_times_mean_free_path_along_best_axis_1e-16_ohm_m2": 6.34, "resistivity_times_mean_free_path_along_worst_axis_1e-16_ohm_m2": 21.2}, "structure": {"cell": {"a": 4.714, "b": 2.73, "c": 6.639, "beta": 90.33}, "sites": [["Mo", "1a", 0, 0, 0], ["Ni", "1e", 0.5, 0.5, 0], ["Pd", "2m", 0.3287, 0, 0.3159], ["Pd", "2n", 0.1723, 0.5, 0.6732]], "relaxed_in": "r²SCAN", "starting_structure": "a calculated one from the Alexandria database"}, "ground_state": {"method": "r²SCAN", "program": "dft", "energy_above_hull_meV_per_atom": 72, "magnetic_order": "none"}, "notes_on_the_results": {"notes": ["The plasma frequency is 5.77 eV along b, 4.66 at 5° from a and 2.87 at 5° from the normal to the ab plane, with a root mean square of 4.59. On their own k-mesh, these sums have 0.82 states per eV and atom at the Fermi level.", "The resistivity times λ is 6.34 × 10⁻¹⁶ Ω m² along b, 9.81 at 6° from a and 21.2 at 6° from the normal to the ab plane, with a harmonic mean of 9.77."]}, "run_times": {"this_property": ["r²SCAN single point with band energies (6 atoms, 504 k-points, bands at 234 k-points): 11 s on 4 vCPUs (AMD EPYC).", "r²SCAN single point with band energies, 5 runs (6 atoms, 504 k-points): from 10 s (bands at 852 k-points) to 14 s (bands at 851 k-points) on 16 vCPUs (AMD EPYC), summing to 58 s.", "BoltzTraP2, band interpolation and Boltzmann transport, 3 runs (6 atoms, 11 bands): from 5 s (234 irreducible k-points) to 18 s (1,703 irreducible k-points) on 4 vCPUs (AMD EPYC), summing to 31 s.", "Together these used 18 vCPU-minutes."]}}